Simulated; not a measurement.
{"formula": "FeCrN2", "space_group": "I-42d", "property": "relaxed structure and formation energy", "method": {"name": "r²SCAN", "program": "dft", "known_error": "On magnetic metals in our tests, it missed measured formation enthalpies by 0.08 eV per atom and volumes by 2% on average. Its competing phases and elements may have used any of our builds. Put on one zero, their energies agreed within 0.13 meV per atom in nine of ten, but about one magnetic run in fifty ended in another state."}, "notes": ["A learned potential took the relaxation's first steps, and DFT finished it. No distortion of lower symmetry was looked for, except any that an order of spins or orbitals brings, so the crystal may be unstable against one.", "The hull is built from a list of measured and predicted phases of these elements, in the same method. Most of those were relaxed by a learned potential and then loosely by DFT, which in a few left the potential's cell as it was.", "In our tests the cohesive energies of 22 transition metals missed by 0.4 eV per atom on average, and a compound carries its elements' errors in proportion.", "The states at the Fermi level are averaged over about 0.1 eV.", "r²SCAN can give a metal moments that are too large, or that the real one lacks, and can choose the wrong order."], "values": {"formation_energy_eV_per_atom": -0.435, "energy_above_hull_meV_per_atom": 71, "cohesive_energy_eV_per_atom": 4.87, "band_gap_eV": 0.0, "states_at_fermi_level_per_eV_per_atom": 0.28, "unenhanced_sommerfeld_coefficient_mJ_per_K2_per_mol_of_atoms": 0.66, "density_g_per_cm3": 5.21, "volume_Å3_per_atom": 10.82, "magnetic_order": "ferrimagnetic", "kind_of_order_is_decided_in_this_method": true, "net_moment_μB_per_formula_unit": 2.0, "dimensions_of_bonding": 3, "is_polar": false, "nearest_neighbours_Å": {"Cr–N": 1.86, "Fe–N": 1.97}, "neighbours": {"Fe": "4 N at 1.97 Å [FeN₄ tetrahedron]", "Cr": "4 N at 1.86 Å [CrN₄ tetrahedron]", "N": "2 Cr at 1.86 Å and 2 Fe at 1.97 Å"}, "shortest_distances_of_other_pairs_Å": {"Fe–Fe": 3.13, "Fe–Cr": 3.13, "Cr–Cr": 3.13}, "lowest_mixture_of_other_formulas": [{"formula": "CrN", "space_group": "Fm-3m", "share_of_atoms": 0.5, "formation_energy_eV_per_atom": -0.862, "structure_is_from": "the Materials Project"}, {"formula": "FeN", "space_group": "F-43m", "share_of_atoms": 0.5, "formation_energy_eV_per_atom": -0.15, "structure_is_from": "the Materials Project"}], "energy_above_that_mixture_meV_per_atom": 71}, "structure": {"cell": {"a": 4.426, "c": 8.837}, "sites": [["Fe", "4a", 0, 0, 0], ["Cr", "4b", 0, 0, 0.5], ["N", "8d", 0.2719, 0.25, 0.125]], "relaxed_in": "r²SCAN", "before_relaxation": {"source": "a calculated one from the Alexandria database", "space_group": "I-42d", "cell": {"a": 4.255, "c": 8.791}, "sites": [["Fe", "4a", 0, 0, 0], ["Cr", "4b", 0, 0, 0.5], ["N", "8d", 0.2462, 0.25, 0.125]]}}, "notes_on_the_results": {"notes": ["Through its 4 N, Fe shares corners with 4 Fe (Fe–N–Fe 105°) and 8 Cr. Through its 4 N, Cr shares corners with 8 Fe and 4 Cr (Cr–N–Cr 114°).", "The formation energy is relative to ferromagnetic bcc Fe, antiferromagnetic bcc Cr and N₂ molecules.", "Another structure of this formula, one built by analogy in space group P6_3/mmc, lies 154 meV per atom above the crystal.", "It has no gap, as the valence and conduction bands overlap, by at least 0.63 eV."]}, "run_times": {"relaxation_and_ground_state": ["The learned potential PET-OMat, first guess at the structure, which DFT may not use (8 atoms): 10 s on 4 vCPUs (Intel Xeon).", "r²SCAN single point, 20 runs (8 atoms): from 8 s (600 k-points, light settings) to 30 s (1,024 k-points, spin-polarised) on 4 vCPUs (AMD EPYC), summing to 5.6 min.", "r²SCAN single point, 12 runs (spin-polarised): from 10 s to 26 s (both of those: 16 atoms, 300 k-points, light settings) on 16 vCPUs (AMD EPYC), summing to 3.1 min.", "r²SCAN relaxation, 8 runs (spin-polarised): from 12 s (8 atoms, 400 k-points, 9 steps) to 51 s (16 atoms, 288 k-points, 9 steps) on 16 vCPUs (AMD EPYC), summing to 3.1 min.", "r²SCAN single point with band energies, 2 runs (8 atoms, 1,024 k-points, spin-polarised): 22 s (bands at 307 k-points) and 34 s (bands at 660 k-points) on 16 vCPUs (AMD EPYC).", "r²SCAN single point with band energies, 3 runs (8 atoms, 1,024 k-points, spin-polarised): from 20 s (bands at 11 k-points) to 25 s (bands at 39 k-points) on 4 vCPUs (AMD EPYC), summing to 66 s.", "Together these used 2.4 vCPU-hours."]}}